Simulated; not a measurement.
{"formula": "SrCoZnGa2", "space_group": "P4/mmm", "property": "magnetic ground state among collinear orders", "method": {"name": "r²SCAN", "program": "dft", "known_error": "On metals of V to Ni other than oxides and halides in our tests, it told rightly whether a magnet has a net moment or is an antiferromagnet in 82 of 96, made strong magnets' net moments 14% too large on average, and gave moments to 13 of 22 that have no magnetic order. Its competing phases and elements may have used any of our builds. Put on one zero, their energies agreed within 0.13 meV per atom in nine of ten, but about one magnetic run in fifty ended in another state."}, "notes": ["The moments are spins alone, and a site's is that within a sphere whose radius is about 0.4 of its atom's shortest bond.", "The polarisation is averaged over about 0.1 eV.", "Moments that are too large can reverse the polarisation's sign, as they do in iron.", "r²SCAN puts the magnetic metals Cr, Fe and Co too low in energy beside many of their compounds, so one that has been made can seem unstable, most of all where that element is among its competing phases.", "In our tests r²SCAN made most magnetic metals' net moments too large, a few by over half. A weak moment can be several times too large, and even a large one may not be real."], "caution": "Some of these results are doubtful; see the notes after them.", "values": {"magnetic_order": "ferromagnetic", "kind_of_order_is_decided_in_this_method": true, "net_moment_μB_per_formula_unit": 1.06, "magnetisation_T": 0.12, "site_moments_μB": {"Sr": 0.09, "Co": 0.85}, "spin_polarisation_at_fermi_level_percent": 79, "list_of_orders": [{"order": "parallel spins", "energy_meV_per_magnetic_atom": 0}, {"order": "spins opposed in none of the Co–Co pairs at 4.58 Å and half at 4.70 Å", "energy_meV_per_magnetic_atom": 27}, {"order": "spins opposed in none of the Co–Co pairs at 4.58 Å and all at 4.70 Å (0.6 μB on Co)", "energy_meV_per_magnetic_atom": 59}, {"order": "spins opposed in half of the Co–Co pairs at 4.58 Å and none at 4.70 Å (0.4 μB on Co)", "energy_meV_per_magnetic_atom": 80}]}, "structure": {"cell": {"a": 4.58, "c": 4.697}, "sites": [["Sr", "1a", 0, 0, 0], ["Co", "1d", 0.5, 0.5, 0.5], ["Zn", "1c", 0.5, 0.5, 0], ["Ga", "2e", 0, 0.5, 0.5]], "relaxed_in": "r²SCAN", "starting_structure": "a calculated one from the Alexandria database"}, "ground_state": {"method": "r²SCAN", "program": "dft", "energy_above_hull_meV_per_atom": 106}, "notes_on_the_results": {"notes": ["By their coarse meshes of k-points, the list's energies can be several meV off.", "This is the lowest state found from eight collinear starts. The list's distances and energies, per Co, are from rougher runs with fewer k-points, on the structure relaxed from parallel spins. With the full k-points, and relaxed only where that promised a gain, the best other state of short period (spins opposed in none of the pairs at 4.58 Å and all at 4.70 Å) lies 59 meV per Co higher. An order that turns over less often, as with two layers up and two down, or unevenly, as with one spin in four, lies closer to parallel spins, at +25 meV per Co with the full k-points, but isn't counted as the best other state. The list leaves out further states, from +83 up."]}}